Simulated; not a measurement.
{"formula": "RbFe3P3O8F6", "space_group": "C2/c", "property": "refractive index and optical absorption", "method": {"name": "r²SCAN+U by independent particles, moved to HSE06's gap, without excitons, local fields, phonons or spin–orbit coupling", "program": "dft", "known_error": "We have no test on magnets, and in our tests on 54 other crystals with direct gaps over 1.2 eV, it missed the refractive index measured below the gap by 3% on average."}, "notes": ["In a magnet one shift for all transitions is crude, and those within an ion's own shell, which colour many such crystals, are missing.", "The onsets share the error of HSE06's gap. In our tests on 44 magnetic insulators of 3d metals, HSE06 missed the measured gap, mostly an edge of absorption, by 0.7 eV on average, and was usually too wide.", "The remaining notes are on the crystal's structure and ground state.", "In our tests on oxides, the gap in r²SCAN with a U missed measured ones by 0.5 eV on average, and was about as often too wide as too narrow.", "r²SCAN+U can choose the wrong magnetic order, or give one to a crystal that really has none."], "caution": "Some of these results are doubtful; see the notes after them.", "values": {"refractive_index_at_long_wavelengths": 1.56, "electronic_permittivity": 2.42, "refractive_index_at_589_nm": 1.57, "refractive_index_at_589_nm_by_polarisation": {"at 23° from c": 1.56, "at 36° from a": 1.57, "along b": 1.58}, "birefringence_at_long_wavelengths": 0.016, "birefringence_at_589_nm": 0.017, "abbe_number": 61, "onset_of_direct_absorption_at_1_per_μm_eV": 4.0, "onset_above_band_gap_eV": 0.18, "onset_of_direct_absorption_at_10_per_μm_eV": 6.98, "direct_absorption_at_589_nm_per_μm": 0, "efficiency_of_an_ideal_solar_cell_0.5_μm_thick_by_direct_absorption_percent": 0.0}, "structure": {"cell": {"a": 19.874, "b": 7.58, "c": 7.816, "beta": 102.13}, "sites": [["Rb", "4e", 0, 0.1621, 0.25], ["Fe", "4c", 0.25, 0.25, 0], ["Fe", "8f", 0.1634, 0.476, 0.3053], ["P", "4e", 0, 0.6254, 0.25], ["P", "8f", 0.1704, 0.1494, 0.582], ["O", "8f", 0.0568, 0.4727, 0.6982], ["O", "8f", 0.1436, 0.2476, 0.4138], ["O", "8f", 0.1874, 0.2673, 0.7421], ["O", "8f", 0.2258, 0.0151, 0.5777], ["F", "8f", 0.0293, 0.2372, 0.8959], ["F", "8f", 0.105, 0.039, 0.6063], ["F", "8f", 0.1693, 0.38, 0.0587]], "relaxed_in": "r²SCAN+U (U = 2.5 eV on Fe)", "starting_structure": "a calculated one from the Materials Project"}, "ground_state": {"method": "r²SCAN+U", "program": "dft", "energy_above_hull_meV_per_atom": 1, "magnetic_order": "antiferromagnetic"}, "notes_on_the_results": {"notes": ["Every transition is moved up by 0.61 eV, which makes the least direct gap 3.83 eV, as in HSE06. That is also its band gap.", "The transition across r²SCAN+U's least direct gap, at Γ, is forbidden or nearly so: its Kane energy 2|p|²/m is under 0.01 eV. No transition at that point up to 3.0 eV higher has a mean Kane energy of 1 eV.", "Some polarisation reaches 1 per μm at 3.99 eV, but from 4.50 to 5.60 eV none does, and only at 6.01 eV do they all. The first polarisation lies along b and the last nearly perpendicular to the bc plane, 90° apart. In between, the strongest absorption falls back to 0.04 per μm, at 5.35 eV.", "A weaker band lies below the main absorption, and the onset at 1 per μm may be either's."]}, "run_times": {"this_property": ["HSE06 single point with band energies (42 atoms, 15 k-points, bands at 5 k-points, spin-polarised): 98 s on 32 vCPUs (AMD EPYC).", "r²SCAN+U single point with independent-particle optics (42 atoms, 75 k-points, 316 bands, k·p interpolation between the k-points, spin-polarised): 5.2 min on 16 vCPUs (AMD EPYC).", "r²SCAN+U single point with independent-particle optics (42 atoms, 75 k-points, 1 k-point for the optics, 95 empty bands, spin-polarised): 4.6 min on 16 vCPUs (AMD EPYC).", "Together these used 3.5 vCPU-hours."]}}